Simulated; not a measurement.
{"formula": "KBPO4F", "space_group": "Cc", "property": "elastic stiffness", "method": {"name": "r²SCAN, from the stresses under strains of about 1% with the atoms relaxed, at 0 K", "program": "our DFT code", "known_error": "In our tests of r²SCAN on semiconductors and insulators without moments, the bulk modulus was typically 6% from the measured one (167 crystals), and the shear modulus 4%, mostly too high (57)."}, "notes": ["The constants are the independent ones, in Voigt's notation, with x along a and y in the plane of a and b.", "The first three moduli are a polycrystal's, as Hill's means of Reuss's and Voigt's bounds, and they give the sound speeds and the Debye temperature. The hydrostatic bulk modulus is a single crystal's, in the limit of zero pressure. The minimum conductivity is Cahill's estimate of what vibrations alone would carry in the same solid fully disordered, at high temperature, and isn't the crystal's.", "An elastically stable crystal can still have unstable vibrations.", "The remaining notes are on the crystal's structure and ground state.", "The gap in r²SCAN is typically 20 to 30% too narrow, by our tests."], "structure": {"cell": {"a": 4.303, "b": 7.906, "c": 12.104, "beta": 90.33}, "sites": [["K", "4a", 0, 0.1511, 0], ["B", "4a", 0.096, 0.1602, 0.6992], ["P", "4a", 0.089, 0.4832, 0.7798], ["O", "4a", 0.2401, 0.3203, 0.7312], ["O", "4a", 0.3383, 0.0315, 0.6915], ["O", "4a", 0.3538, 0.3824, 0.2774], ["O", "4a", 0.4724, 0.0308, 0.3946], ["F", "4a", 0.4706, 0.3261, 0.0907]], "relaxed_in": "r²SCAN", "starting_structure": "a calculated one from the Materials Cloud three-dimensional crystals database, as copied in the data set Massive Atomic Diversity"}, "values": {"bulk_modulus_GPa": 41.0, "shear_modulus_GPa": 29.2, "young_modulus_GPa": 70.8, "poisson_ratio": 0.21, "elastically_stable": true, "elastic_constants_GPa": {"C11": 86.7, "C12": 32.8, "C13": 17.1, "C22": 130, "C23": 16.3, "C33": 52.0, "C44": 21.6, "C55": 21.4, "C66": 45.3, "C15": 1.8, "C25": -0.3, "C35": 1.2, "C46": -0.3}, "density_g_per_cm3": 2.64, "hydrostatic_bulk_modulus_GPa": 37.5, "bulk_modulus_bounds_GPa": [37.5, 44.5], "shear_modulus_bounds_GPa": [27.3, 31.1], "universal_anisotropy_index": 0.89, "bulk_over_shear_modulus": 1.4, "young_moduli_along_x_y_z_GPa": [74.9, 115, 47.8], "linear_compressibilities_along_x_y_z_per_TPa": [6.96, 3.97, 15.7], "longitudinal_sound_speed_km_per_s": 5.5, "transverse_sound_speed_km_per_s": 3.32, "mean_sound_speed_km_per_s": 3.67, "debye_temperature_K": 467, "minimum_lattice_thermal_conductivity_W_per_m_K": 1.2}, "ground_state": {"method": "r²SCAN", "program": "our DFT code", "energy_above_hull_meV_per_atom": 0, "magnetic_order": "none"}, "notes_on_the_results": {"notes": ["The remaining notes are on the crystal's structure and ground state.", "An estimate puts this formula's other structure higher. It rests on a stored DFT result in VASP's r²SCAN, shifted by a fit to the scale of our DFT code's r²SCAN. Only the shift depends on a structure that a learned potential relaxed."]}, "run_times": {"this_property": ["Our DFT code, r²SCAN relaxation in a fixed cell for the elastic constants, 9 runs (16 atoms, 96 k-points): from 10 s (1 step) to 30 s (6 steps) on 16 vCPUs (AMD EPYC), summing to 2.9 min."]}}